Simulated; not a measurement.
{"formula": "VTe2", "space_group": "C2/m", "property": "magnetic ground state among collinear orders", "method": {"name": "r²SCAN+rVV10", "program": "dft", "known_error": "On metals of V to Ni other than oxides and halides in our tests, it told rightly whether a magnet has a net moment or is an antiferromagnet in 82 of 96, made strong magnets' net moments 14% too large on average, and gave moments to 13 of 22 that have no magnetic order."}, "notes": ["The moments are spins alone, and a site's is that within a sphere whose radius is about 0.4 of its atom's shortest bond.", "A label such as V1 counts that element's sites, in the structure's order.", "The values with spin–orbit coupling rest on a further run, with no atom moved and the spins started along c. All the others leave it out.", "The polarisation is averaged over about 0.1 eV.", "Moments that are too large can reverse the polarisation's sign, as they do in iron.", "A real form can lie above another if it is made at high pressure or temperature. DFT can also misrank two forms, as r²SCAN puts rutile above anatase, and hcp Co above bcc.", "In our tests, without rVV10, r²SCAN made most magnetic metals' net moments too large, a few by over half. A weak moment can be several times too large, and even a large one may not be real.", "r²SCAN's large moments on V made several metals' volumes over 5% too large in our tests."], "caution": "Some of these results are doubtful; see the notes after them.", "structure": {"cell": {"a": 14.32, "b": 3.788, "c": 9.067, "beta": 108.32}, "sites": [["V", "2a", 0, 0, 0], ["V", "4i", 0.3516, 0, 0.6946], ["Te", "4i", 0.0158, 0, 0.3064], ["Te", "4i", 0.2956, 0, 0.3733], ["Te", "4i", 0.3583, 0, 0.9842]], "relaxed_in": "r²SCAN+rVV10", "starting_structure": "a calculated one from the Materials Project"}, "values": {"magnetic_order": "ferromagnetic", "kind_of_order_is_decided_in_this_method": false, "net_moment_μB_per_formula_unit": 1.49, "magnetisation_T": 0.22, "site_moments_μB": {"V1": 1.78, "V2": 1.61, "Te1": -0.14, "Te2": -0.12, "Te3": -0.13}, "spin_polarisation_at_fermi_level_percent": 50, "with_spin_orbit": {"sizes_of_spin_moments_μB": {"V": {"from": 1.61, "to": 1.78}}, "net_spin_moment_μB_per_formula_unit": 1.49}, "without_it_on_the_same_k_points": {"sizes_of_spin_moments_μB": {"V": {"from": 1.6, "to": 1.78}}, "net_spin_moment_μB_per_formula_unit": 1.47}, "list_of_orders": [{"order": "parallel spins", "energy_meV_per_magnetic_atom": 0}, {"order": "spins opposed in none of the V1–V2 pairs at 3.48 Å, none of the V2–V2 pairs at 4.25 Å and all at 6.32 Å", "energy_meV_per_magnetic_atom": 5.2}, {"order": "spins opposed in none of the V1–V2 pairs at 3.48 Å, all of the V2–V2 pairs at 4.25 Å and all at 6.32 Å", "energy_meV_per_magnetic_atom": 23}, {"order": "spins opposed in all of the V1–V2 pairs at 3.48 Å, none of the V2–V2 pairs at 4.25 Å and all at 6.32 Å", "energy_meV_per_magnetic_atom": 88}]}, "ground_state": {"method": "r²SCAN+rVV10", "program": "dft", "energy_above_hull_meV_per_atom": 93}, "notes_on_the_results": {"notes": ["By their coarse meshes of k-points, the list's energies can be several meV off.", "The crystal lies 93 meV per atom above another structure of this formula, one built by analogy with a form of MnTe₂, in space group Pa-3.", "The magnetic order is undecided, since the lowest states are too close to rank with confidence. One of them has opposed spins and no net moment, and the values are for another.", "This is the lowest state found from 15 collinear starts. The list's distances and energies, per V, are from rougher runs with fewer k-points, on the structure relaxed from parallel spins. With the two compared states relaxed and with the full k-points, the best other state lies 3.3 meV per V higher. The list leaves out further states, from +35 up."]}}